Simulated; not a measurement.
{"formula": "Ca2LaNbO6", "space_group": "R3", "property": "orbital make-up of the electronic states", "method": {"name": "r²SCAN, with Löwdin's projections of the states", "program": "our DFT code", "known_error": "In our tests on 61 crystals, our DFT code and VASP agreed within 0.05 eV on a centre and 1 point on a share nine times in ten, but another choice of orbitals often changes a share by 10 to 60% of itself, and typically moves a centre by 0.1 eV, or by 0.3 for an early metal's d and 0.7 for a metal's p."}, "notes": ["Our DFT code projects the states on free atoms' orbitals, made orthogonal by Löwdin's method, and our own script averages over energy, so counts and shares are approximate.", "A shell's centre is the mean energy of the middle 80% of its filled states, over all its element's atoms, and its marks are the means around their 10% and 90% points. Its count includes its share of the bonds, so a formally empty shell has one too.", "What a shell has below the lowest energy that is counted, as in the 2s bands of N, O and F, is left out, so its count can be short.", "Energies are from the valence-band top, and states are counted down to −12 eV. A shell may have gaps between its marks, so its centre is a mean and needn't be a level. Weight in a distant band can pull a mark far out, and the centre too.", "The shares of the highest filled and the lowest empty state are means over any states that are degenerate with them. Those within 0.3 eV can differ, since a flatter band nearby can outweigh that state.", "The rest of the states lies in shells that aren't named, such as most elements' outer s, or in no orbital, as between the atoms. Most metals' empty p shells aren't projected on, so their neighbours' counts and shares take in part of that weight.", "The empty d shell of Ca is projected on for the shares, and not for the counts.", "The d shells of Ca and La are wide enough to take in part of the neighbours' states, so their weight in the filled states can be too high.", "The f shell of La is empty in the free atom, so its count is mixed in from other states, and its weight in the filled states depends much on the projection.", "r²SCAN puts the empty f levels of La too low, so their share of the lowest empty states can be too high.", "The remaining notes are on the crystal's structure and ground state.", "The crystal lies 60 meV per atom above another structure of this formula, one built by analogy with a form of Ca₂NdNbO₆, in space group Pc.", "In a wide-gap oxide of Ti, V, Nb, Ta, Mo or W, the gap in r²SCAN is typically 0 to 15% below the measured edge of absorption, by our tests."], "structure": {"cell": {"a": 5.771, "c": 14.967}, "sites": [["Ca", "3a", 0, 0, 0], ["Ca", "3a", 0, 0, 0.4956], ["La", "3a", 0, 0, 0.2241], ["Nb", "3a", 0, 0, 0.71], ["O", "9b", 0.0163, 0.3926, 0.4383], ["O", "9b", 0.066, 0.6712, 0.2839]], "relaxed_in": "r²SCAN", "starting_structure": "a calculated one from the Alexandria database"}, "values": {"filled_shells": {"La 5d": {"electrons_per_atom": 1.2, "centre_eV": -2.14, "lower_mark_eV": -3.5, "upper_mark_eV": -0.6}, "La 4f": {"electrons_per_atom": 0.2, "centre_eV": -1.16, "lower_mark_eV": -3.0, "upper_mark_eV": -0.2}, "Nb 4d": {"electrons_per_atom": 2.5, "centre_eV": -3.15, "lower_mark_eV": -3.6, "upper_mark_eV": -2.3}, "O 2p": {"electrons_per_atom": 5.0, "centre_eV": -1.59, "lower_mark_eV": -3.3, "upper_mark_eV": -0.3}}, "shares_within_0.3_eV_of_the_valence_band_top_percent": {"O 2p": 91, "Ca 3d": 2, "La 4f": 1, "La 5d": 1, "the rest": 4}, "shares_within_0.3_eV_of_the_conduction_band_bottom_percent": {"Nb 4d": 62, "O 2p": 16, "La 5d": 8, "Ca 3d": 5, "La 4f": 4, "the rest": 5}, "shares_of_the_highest_filled_state_percent": {"O 2p": 91, "La 5d": 1, "Ca 3d": 1, "La 4f": 1, "the rest": 5}, "shares_of_the_lowest_empty_state_percent": {"Nb 4d": 61, "O 2p": 13, "La 5d": 11, "Ca 3d": 7, "La 4f": 2, "the rest": 5}}, "ground_state": {"method": "r²SCAN", "program": "our DFT code", "energy_above_hull_meV_per_atom": 60, "magnetic_order": "none"}, "run_times": {"this_property": ["Our DFT code, r²SCAN single point with density of states, 2 runs (10 atoms, 6×6×6 k-mesh, 12×12×12 k-mesh for the density of states): 23 to 25 s each on 16 vCPUs (AMD EPYC).", "Of these, the runs added for the analysis of the shells (methods run: r²SCAN) used 6.1 vCPU-minutes.", "Of these, the runs added for the analysis of the band edges (methods run: r²SCAN) used 6.7 vCPU-minutes.", "A calculation may also rest on runs that weren't added for it."]}}